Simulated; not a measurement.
{"formula": "Y2ScP3", "space_group": "I4/mmm", "property": "band gap", "method": {"name": "HSE06, without phonons or spin–orbit coupling", "program": "dft", "known_error": "In our tests HSE06 closed several narrow gaps, of up to 0.3 eV, and an optical one of 0.75 eV. A zero can also be false where the real crystal has a lower symmetry."}, "values": {"band_gap_eV": 0.0}, "structure": {"cell": {"a": 3.948, "c": 16.673}, "sites": [["Y", "4e", 0, 0, 0.3344], ["Sc", "2a", 0, 0, 0], ["P", "2b", 0, 0, 0.5], ["P", "4e", 0, 0, 0.1624]], "relaxed_in": "r²SCAN", "starting_structure": "a calculated one from the Alexandria database"}, "ground_state": {"method": "r²SCAN", "program": "dft", "energy_above_hull_meV_per_atom": 38, "band_gap_eV": 0.0, "magnetic_order": "none"}, "notes_on_the_results": {"notes": ["The valence and conduction bands overlap, by at least 0.54 eV."]}, "run_times": {"this_property": ["HSE06 single point with band energies (6 atoms, 147 k-points, bands at 3 k-points): 14 s on 16 vCPUs (Intel Xeon)."]}}